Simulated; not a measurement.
{"formula": "RbEu3F10", "space_group": "Fm-3m", "property": "Mössbauer parameters", "of": {"nucleus": "151Eu"}, "method": {"name": "r²SCAN", "program": "dft", "known_error": "In our tests its isomer shifts missed 26 measured ones by 1.3 mm/s on average, of a range of 14."}, "notes": ["The parameters are for atoms at rest. Velocities are for the γ ray of 21.54 keV. The coupling is eQVzz, for the ground level's tabulated quadrupole moment Q of +903 mb (Stone, IAEA, INDC(NDS)-0833, 2021).", "The isomer shift is against EuF₃, from the density at the nucleus by a straight line that is fitted to the measured shifts of 26 sites. It spreads the shifts of Eu(II) about half as widely again as they are measured. For Eu(III) it has held only in oxides and a fluoride. Beside Cl and Br, r²SCAN left that ion partly divalent, and its shift 4 mm/s too low. We haven't compared this nucleus's calculated couplings with measured ones.", "Spin–orbit coupling is left out, which can move the gradients at and beside Eu. In our tests it moved some heavy elements' by next to nothing, and Bi's in Bi₂Se₃ by over half.", "The gradients are those of the magnetic state, whose order, uneven filling of the orbitals or slight distortion can give a site a gradient or an asymmetry that the structure's symmetry forbids.", "The line was fitted to shifts from −13.6 to +0.8 mm/s, so one outside that range may be further off.", "The remaining notes are on the crystal's structure and ground state.", "r²SCAN puts Eu's filled 4f levels too high, which narrows the gap of a compound of divalent Eu or closes it, and its volume can be 5% too small. It also binds trivalent Eu too weakly, by about 0.6 eV for each Eu atom beyond its usual error, in our test against measurement.", "Beside the open 4f shell of trivalent Ce, Eu or Yb, the gap in r²SCAN usually opens at the 4f levels, and was 4 to 8 times too narrow in our tests on five oxides.", "r²SCAN can choose the wrong magnetic order, or give one to a crystal that really has none."], "caution": "The crystal's structure or ground state is in some doubt; see the notes after the results.", "values": {"sites": {"Eu": {"isomer_shift_mm_per_s": 2.1, "quadrupole_coupling_mm_per_s": null}}}, "structure": {"cell": {"a": 11.85}, "sites": [["Rb", "8c", 0.25, 0.25, 0.25], ["Eu", "24e", 0.2601, 0, 0], ["F", "32f", 0.3886, 0.3886, 0.3886], ["F", "48h", 0, 0.1652, 0.1652]], "relaxed_in": "r²SCAN", "starting_structure": "a measured one from the Crystallography Open Database"}, "ground_state": {"method": "r²SCAN", "program": "dft", "energy_above_hull_meV_per_atom": 0, "magnetic_order": "ferromagnetic", "kind_of_order_is_decided_in_this_method": false}, "notes_on_the_results": {"notes": ["At Eu the calculation gives a quadrupole coupling eQVzz of +8.85 mm/s, from Vzz = +7.04 along ⟨100⟩ and η = 0, with Vzz in 10²¹ V/m².", "No quadrupole coupling is given as a value, since the f shell isn't half full, and this calculation can't be relied on for which of its orbitals are filled.", "No hyperfine field is given, since in our tests at Eu and Gd its contact part was 3 to 8 times the whole measured field.", "The remaining notes are on the crystal's structure and ground state.", "Its Eu has a moment of about 6 μB, which marks it as trivalent, or nearly so. The real trivalent ion has no moment in its ground state, since its orbital moment, which is left out here, cancels its spin. r²SCAN also puts its one empty majority-spin 4f level at or just above the Fermi level, which closes any real gap or makes it far too narrow.", "The magnetic order is undecided, since the lowest states are too close to rank with confidence."]}, "run_times": {"this_property": ["r²SCAN single point with electric field gradients (28 atoms, 128 k-points, spin-polarised): 27 s on 16 vCPUs (AMD EPYC)."]}}